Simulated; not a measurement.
{"formula": "SrAu2O4", "space_group": "I4_1/a", "property": "dielectric response", "method": {"name": "r²SCAN perturbation theory, at 0 K", "program": "dft", "known_error": "In our tests against measurements, in r²SCAN, electronic permittivities over 5, in transition metals' compounds, were typically 16% too high (12 crystals), and static ones under 20 in those compounds were 13% off (10, mostly measured at room temperature)."}, "notes": ["The indices and the reflectance, at normal incidence, hold well below the gap and above the vibrations, and the polarisability is by Clausius and Mossotti's relation. A single permittivity is a mean over directions, and the single index and the reflectance follow from the mean electronic permittivity. The principal indices are listed lowest first, and the birefringence is their spread.", "Tensors have x along a and y in the plane of a and b, and a Born tensor is that of the atom at its site's listed position, with a row for each direction of the field.", "The listed frequencies are harmonic, at Γ and transverse, with each degenerate set given once. Stability away from Γ wasn't calculated.", "The values leave out spin–orbit coupling.", "The remaining notes are on the crystal's structure and ground state.", "In our tests on compounds of Rh, Ir, Pd, Pt or Au with oxygen or a halogen, the gap in r²SCAN was typically 30 to 50% narrower than HSE06's, which may itself be too wide.", "With spin–orbit coupling a gap in r²SCAN is usually too narrow, so it needn't be nearer the real one than the gap without."], "structure": {"origin_choice": 2, "cell": {"a": 6.212, "c": 10.189}, "sites": [["Sr", "4a", 0, 0.25, 0.125], ["Au", "8d", 0, 0, 0.5], ["O", "16f", 0.151, 0.4692, 0.3269]], "relaxed_in": "r²SCAN", "starting_structure": "a measured one from the Crystallography Open Database"}, "values": {"static_permittivity": 9.56, "electronic_permittivity": 5.84, "ionic_permittivity": 3.72, "refractive_index": 2.42, "principal_refractive_indices": [2.295, 2.295, 2.645], "birefringence": 0.35, "reflectance_below_the_gap": 0.172, "electronic_polarisability_Å3_per_formula_unit": 14.5, "static_permittivity_tensor": [[8.93, 0, 0], [0, 8.93, 0], [0, 0, 10.8]], "electronic_permittivity_tensor": [[5.27, 0, 0], [0, 5.27, 0], [0, 0, 7.0]], "born_charges_e": [{"site": "Sr", "mean": 2.66, "tensor": [[2.78, 0.04, 0], [-0.04, 2.78, 0], [0, 0, 2.42]]}, {"site": "Au", "mean": 2.01, "tensor": [[2.75, -0.77, 0.34], [-0.83, 0.59, 0.75], [-0.55, 0.2, 2.69]]}, {"site": "O", "mean": -1.67, "tensor": [[-1.35, -0.29, 0.64], [-0.24, -1.71, 0.54], [0.57, 0.64, -1.95]]}], "infrared_active_frequencies_cm-1": [107, 120, 129, 130, 145, 192, 336, 345, 544, 566, 608, 612], "permittivity_that_each_adds": [0.38, 0.16, 1.22, 0.28, 0.01, 0.09, 0.33, 0.09, 0.29, 0.01, 0.51, 0.35], "other_optical_frequencies_cm-1": [104, 128, 142, 143, 220, 237, 256, 282, 368, 459, 464, 492, 532, 594, 604, 619, 624], "highest_polar_longitudinal_frequency_cm-1": 674}, "ground_state": {"method": "r²SCAN", "program": "dft", "energy_above_hull_meV_per_atom": 0, "magnetic_order": "none"}, "notes_on_the_results": {"notes": ["Of the 3.72 that the ions add to the mean permittivity, 1.22 comes from the vibration at 129 cm⁻¹ (kinetic energy 63% Sr and 34% Au), 0.51 from that at 608 cm⁻¹ (90% O and 10% Au) and 0.38 from that at 107 cm⁻¹ (65% Au and 32% Sr). The polar vibrations' mean frequency, weighted by what each adds and taken over inverse squares, is 160 cm⁻¹.", "The lowest optical vibration's kinetic energy is 90% Au and 10% O, and the highest one's 100% O.", "The structure's symmetry forbids piezoelectricity."]}, "run_times": {"this_property": ["r²SCAN DFPT Γ-point phonons, permittivity and Born charges with their ground state (14 atoms, 75 k-points, 144-point k-mesh for the field's response in a reduced basis): 4.6 min on 16 vCPUs (AMD EPYC)."]}}